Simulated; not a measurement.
{"step": "COOH* → CO2* + H*", "covered_by": "O*, 12 in the cell, or 10.7 a nm²", "face": "Mo(110)", "about": "Part of a network of reactions for the thermal atomic layer deposition of Mo on itself. The slab was cut from the crystal at rev-vdW-DF2's lattice (a = 3.149 Å), and is 6.7 Å thick, with its lowest 50% of atoms held. In rev-vdW-DF2's tests of this slab with Cl, CO and an adatom, a finer k-mesh than the energies' moved an energy of adsorption by up to 0.03 eV (1.5%), a wider cell (where the site was the same) by 0.02 eV (0.8%), and more held layers by 0.02 eV (0.9%), where the percentages are of those energies' mean size. ", "method": "Plane-wave PAW DFT in our DFT code. rev-vdW-DF2 made the structures and vibrations, from starts that learned potentials proposed, and r²SCAN+rVV10, optB88-vdW and RPBE are single points on those structures. optB88-vdW is close kin to rev-vdW-DF2, so their agreement shows little. RPBE has no dispersion, so it binds large fragments too weakly, to the slab and to each other. A star marks what is adsorbed. Energies are electronic, with no zero-point energy unless they say so. PET-MAD ran with D3 dispersion. The slab is Mo64, with its lowest 32 atoms held, in a cell of 1.12 nm² by 22.5 Å, with a dipole correction. Its k-mesh is 2×2 shifted for structures and 3×3 for energies, which are extrapolated from a Gaussian smearing of 0.2 eV. Each energy had a search for lower electronic states. rev-vdW-DF2's also tested for a magnet, and the other methods have spin only where it found one. In a bond or a structure the slab's atoms are marked (s) and the layer's (l), and z is from the slab's highest atom under the layer alone. Atoms count as bonded within 1.22 times the sum of their covalent radii plus 0.1 Å, and hollows of different stacking aren't told apart. Wavenumbers are with the slab held still, so by the reduced mass the stretch of a bond to one of its atoms is too low, by up to about half where that atom is much the lighter. The layer is held still too, so the stretch of a heavy atom's bond to one of its light atoms can be several times too low. The layer's copies are spectators, and whatever the equation names is added to them. Every structure has that same count, which stay whole on the slab but are arranged anew, and its energy is taken against the layer alone, as its own search arranged it, which needn't be the lowest way. What is added can squeeze the spectators into the rest of a small cell, which can cost more than on a wide face at this coverage. Only a metal atom that is added, bare or in a complex, may bond to spectators, and not if one of its ligands is their like. Any other bond to one counts as another species, and so as another step. Whether such a layer would form, or last at a process's temperature, isn't tested here. Each reactant and product is at its lowest found, in a cell of its own with the whole layer.", "the_layer_alone_in_rev-vdW-DF2": {"copies_by_their_bonds": {"O to 3 Mo": 11, "O to 4 Mo": 1}}, "search": "The learned potential PET-MAD began 18 scans and 40 guesses with the bonds half made, tried tops in 96 further arrangements of the spectators, and refined the lowest. Another search began from a low pose of COOH* that DFT had relaxed, and DFT also tried pulling that apart. DFT tried only the lowest few paths, and a lower one may exist. Moves between sites, of the spectators too, are taken to be faster than the step.", "known_errors": ["Against 15 barriers of small molecules on Ru, Rh, Ir and NiAl, derived from measurements (three are those of functionals that match molecular beams, one of them RPBE), the mean absolute error was 0.41 eV (46% of the mean size) in rev-vdW-DF2, 0.50 (55%) in r²SCAN+rVV10, 0.35 (39%) in optB88-vdW and 0.16 (18%) in RPBE. On average rev-vdW-DF2 put the 7 from the gas 0.56 eV (77%) too low, the 5 splittings on the surface 0.29 eV (31%) too low and the 3 recombinations 0.28 eV (22%) too high. In rev-vdW-DF2, 29 differences between them of over 0.2 eV (0.87 on average) were 58% off, and 86% had the right sign. So rev-vdW-DF2 missed our pass mark (0.2 eV and 25%, with differences under 50% off and 85% right in sign). RPBE met it. Trends between faces are barely tested. No measured case had a halogen, a precursor or a large ligand, or was on Mo or a silicide.", "That check is of clean faces. Among spectators only two values were checked, water's binding among O on Ru and CO's barrier to burning among O on Rh (with 0.44 of a layer, against the measured 0.5), and the mean absolute error was 0.18 eV (20% of the mean size) in rev-vdW-DF2, 0.33 (37%) in r²SCAN+rVV10, 0.18 (21%) in optB88-vdW and 0.27 (30%) in RPBE. These are too few for a pass.", "A lower arrangement may exist. A fragment that is no step's reactant has seldom had such a start.", "Of 161 random states and tops on covered faces, a search twice as long from another seed found one lower by over 0.1 eV for 29 (18%), by 1.12 eV at most, and only a higher one for 25. It found one for 1 of the 2 that had none.", "In 14 random cases with no spin in the narrower cells, VASP's r²SCAN+rVV10 gave the saddles' heights over their two ends within 0.008 eV of this program's on average (1.0% of their mean size), and 0.04 eV at worst."], "outcome": "The top is a saddle that was converged on DFT's forces, with a negative curvature along its mode. DFT relaxations from its two sides gave the structures before and after it. Those could stop at 0.05 eV/Å, so either may be a shelf and no true minimum.", "top_above_the_reactants_eV": {"covered": {"r²SCAN+rVV10": 1.82, "optB88-vdW": 1.77, "RPBE": 1.92}, "clean": {"rev-vdW-DF2": 0.7, "r²SCAN+rVV10": 0.79, "optB88-vdW": 0.73, "RPBE": 0.82}}, "top_above_the_products_eV": {"covered": {"r²SCAN+rVV10": 1.33, "optB88-vdW": 1.29, "RPBE": 1.43}, "clean": {"rev-vdW-DF2": 1.53, "r²SCAN+rVV10": 1.65, "optB88-vdW": 1.59, "RPBE": 1.5}}, "reaction_energy_eV": {"covered": {"rev-vdW-DF2": 0.48, "r²SCAN+rVV10": 0.48, "optB88-vdW": 0.48, "RPBE": 0.49, "range": "0.01 eV, 2% of their mean size (0.00 eV without RPBE)", "signs": "agree"}, "clean": {"rev-vdW-DF2": -0.83, "r²SCAN+rVV10": -0.87, "optB88-vdW": -0.86, "RPBE": -0.68}}, "rise_of_the_top_from_the_clean_face_eV": {"r²SCAN+rVV10": 1.13, "optB88-vdW": 1.17, "RPBE": 1.26, "signs": "agree"}, "rates": {"about": "By transition-state theory, at kT/h over the highest in free energy of the top and the two sides, with no tunnelling, diffusion or count of equivalent paths. Where two fragments meet, a constant is per site, and is to be multiplied by both coverages. The adsorbate's atoms vibrate harmonically on a rigid slab, with imaginary modes and those under 50 cm⁻¹ raised to that, which understates the entropy of what is loosely bound. They leave out the layer's own vibrations and the entropy of its arrangements.", "°C": [200, 300, 400], "forward": {"rev-vdW-DF2_zero_point_change_to_the_top_eV": -0.2, "rev-vdW-DF2_prefactor_over_the_top_at_300_°C_per_s": "3.6e+12", "log10_rate_constant_per_s": {"rev-vdW-DF2": [-3.3, -0.5, 1.5], "r²SCAN+rVV10": [-4.7, -1.6, 0.5], "optB88-vdW": [-4.2, 0.9], "RPBE": [-5.8, -2.5, -0.2], "range_without_RPBE": [1.4, 1.1, 1.0]}}, "backward": {"rev-vdW-DF2_zero_point_change_to_the_top_eV": -0.05, "rev-vdW-DF2_prefactor_over_the_top_at_300_°C_per_s": "1.3e+12", "log10_rate_constant_per_s": {"rev-vdW-DF2": [-0.2, 2.0, 3.5], "r²SCAN+rVV10": [-1.6, 0.8, 2.5], "optB88-vdW": [-1.1, 2.9], "RPBE": [-2.6, 0.0, 1.8], "range_without_RPBE": [1.4, 1.0]}}}, "in_rev-vdW-DF2": {"apart": {"COOH*": "O to 3 Mo; C to 3 Mo", "H*": "H to 2 Mo", "CO2*": "C to 3 Mo; O to 2 Mo"}, "along_the_path": {"before": {"eV_against_the_top_on_the_structures_mesh": -1.17, "parting_O3–H4_Å": 0.98, "bonded": "O to 3 Mo; C to 3 Mo"}, "top": {"eV_against_the_top_on_the_structures_mesh": 0.0, "parting_O3–H4_Å": 1.32, "bonded": "O to 2 Mo; C to 3 Mo; O to 1 Mo; H to 1 Mo"}, "after": {"eV_against_the_top_on_the_structures_mesh": -1.14, "parting_O3–H4_Å": 2.34, "bonded": "O to 2 Mo; C to 3 Mo; O to 1 Mo; H to 3 Mo"}}, "at_the_top": {"bonds_to_the_slab_Å": {"O1–Mo(s)": [2.15, 2.23], "C2–Mo(s)": [2.12, 2.32, 2.58], "O3–Mo(s)": [2.23], "H4–Mo(s)": [2.15]}, "own_bonds_Å": {"O1–C2": 1.34, "C2–O3": 1.34}, "bader_charge_e": -1.16, "bader_charges_e": {"O1": -1.05, "C2": 0.76, "O3": -1.0, "H4": 0.13}, "work_function_eV": {"the_layer_alone": 5.94, "with_it": 6.38}, "wavenumbers_cm-1": "1492i 181 228 267 345 356 463 620 737 1017 1112 1257", "to_the_nearest_spectators_Å": ["O1–O(l) 2.58", "H4–O(l) 2.77", "O1–O(l) 2.78"], "structure_Å": "O1 0.00 0.00 1.53; C2 1.34 0.02 1.39; O3 2.00 -1.00 1.96; H4 1.38 -2.04 1.43; Mo(s) -0.24 -1.40 -0.09; Mo(s) -1.05 1.28 0.03; Mo(s) 2.52 -1.19 -0.20; Mo(s) 1.82 1.48 -0.07; O(l) -2.51 0.43 1.11; O(l) 1.98 -4.72 1.06; O(l) -1.68 -2.17 1.10"}}, "run_times": ["a search for a fragment's layers with the learned potential PET-MAD (89 atoms): 1,288 s on 16 vCPUs (AMD EPYC).", "anneals by molecular dynamics, and relaxations with a learned potential, and not DFT (76 atoms): 125 s on one shared H100.", "relaxations with a learned potential, and not DFT (76 atoms): 2 s on one shared H100.", "rev-vdW-DF2 relaxation of a slab in our DFT code, 5 runs (76 atoms): 40 to 62 s each on 16 vCPUs (AMD EPYC).", "rev-vdW-DF2 single point on a slab in our DFT code, with a search for lower electronic states, 3 runs (76 to 80 atoms): 17 to 369 s each on 16 vCPUs (AMD EPYC).", "a search for a fragment's poses with the learned potential PET-MAD (68 atoms): 92 s on 16 vCPUs (AMD EPYC).", "a search for a step's saddles with the learned potential PET-MAD, 3 runs (68 to 80 atoms): 532 to 1,563 s each on 16 vCPUs (AMD EPYC, Intel Xeon).", "a search for a fragment's poses among spectators with the learned potential PET-MAD (80 atoms): 214 s on 16 vCPUs (AMD EPYC).", "rev-vdW-DF2 search for a saddle and its ends in our DFT code, with the learned potential PET-MAD choosing the steps, 3 runs (80 atoms): 386 to 1,545 s each on 16 vCPUs (AMD EPYC, Intel Xeon).", "r²SCAN+rVV10 single point on a slab in our DFT code, with a search for lower electronic states, 2 runs (76 to 80 atoms): 117 to 580 s each on 16 vCPUs (AMD EPYC, Intel Xeon).", "optB88-vdW single point on a slab in our DFT code, with a search for lower electronic states, 2 runs (76 to 80 atoms): 35 to 90 s each on 16 vCPUs (AMD EPYC, Intel Xeon).", "RPBE single point on a slab in our DFT code, with a search for lower electronic states, 2 runs (76 to 80 atoms): 31 to 58 s each on 16 vCPUs (AMD EPYC).", "rev-vdW-DF2 force constants of an adsorbate by finite differences in our DFT code (80 atoms): 350 s on 16 vCPUs (AMD EPYC)."]}